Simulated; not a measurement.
{"formula": "LiLa2RuO6", "space_group": "P2_1/c", "property": "a calculation that gave no result", "of": {"calculation": "magnetocrystalline anisotropy", "settings": {"functional": "r2SCAN", "self-consistent": false}}, "method": {"name": "magnetocrystalline anisotropy, for the crystal as relaxed in r²SCAN", "program": "dft"}, "notes": ["The remaining notes are on the crystal's structure and ground state.", "r²SCAN can choose the wrong magnetic order, or give one to a crystal that really has none."], "caution": "The crystal's structure or ground state is in some doubt; see the notes after the results.", "structure": {"cell": {"a": 5.548, "b": 5.648, "c": 9.599, "beta": 125.25}, "sites": [["Li", "2a", 0, 0, 0], ["La", "4e", 0.2404, 0.047, 0.7489], ["Ru", "2d", 0.5, 0, 0.5], ["O", "4e", 0.1769, 0.1981, 0.4589], ["O", "4e", 0.2604, 0.7184, 0.4565], ["O", "4e", 0.338, 0.0195, 0.2582]], "relaxed_in": "r²SCAN", "starting_structure": "a measured one from the Crystallography Open Database"}, "ground_state": {"method": "r²SCAN", "program": "dft", "energy_above_hull_meV_per_atom": 0, "magnetic_order": "antiferromagnetic"}, "notes_on_the_results": {"notes": ["The anisotropy is not settled, since the spins' response to spin–orbit coupling comes out unstable. An unstable response may be the method's fault, or the calculated collinear order may be no minimum.", "The remaining notes are on the crystal's structure and ground state.", "Without a U, the gap in r²SCAN of a compound with moments on an open d shell can be several times too narrow.", "The ground state leaves out spin–orbit coupling, which is strong on Ru, and can change or remove the moments, and with them the order and any gap."]}, "run_times": {"this_calculation": ["r²SCAN single point with force-theorem magnetic anisotropy, stopped by an error, 3 runs (40 atoms, 16 k-points, spin-polarised): 87 s to 2.0 min each on 16 vCPUs (AMD EPYC), summing to 4.9 min."]}}